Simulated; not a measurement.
{"subject": "Diffusion of one Ru adatom on Mo(110) with Mg in a quarter of its top layer", "series": ["Adatoms on Mo(110) with Mg in a quarter of its top layer, in which the adatom changes", "Ru adatoms on Mo(110), with a solute in a quarter of its top layer, in which the solute changes"], "substrate": "The cell has Mg₄Mo₆₀ and one adatom, in 10.89 × 10.89 Å at 109°, and is 22.2 Å high. It was cut from the bcc crystal (a = 3.143 Å in r²SCAN+rVV10), with close-packed rows along x, and its lowest 32 atoms are held. The added element's arrangement is a chosen model, p(2×2), and wasn't compared with others, such as mixed, clustered or misfitted ones. The clean slab was relaxed in each semilocal method, also from one random shake, which found nothing lower by over 0.02 eV. No other reconstruction was tried, whatever the real face does.", "method": {"r²SCAN+rVV10": "Plane-wave PAW in the DFT code, with a cutoff of 450 eV (the middle of a smooth one), 3 × 3 k-points centred on Γ, Gaussian smearing of 0.15 eV extrapolated to zero, and a dipole correction. Spin is collinear, with a free moment. Each site and saddle is converged to 0.03 eV/Å on DFT's own forces, and each saddle's DFT curvature along its path is negative or nearly zero, unless a doubt says otherwise. Forces had an SCF tolerance of 1e-6 eV an atom, which is looser than the default. Each energy had the default, and the program's search for lower electronic states.", "PBEsol": "Converged in the same way at its own lattice constant (-0.4%), with a cutoff of 420 eV. Its points began at r²SCAN+rVV10's, and it had no search of its own for other sites or paths.", "RPBE": "Converged in the same way at its own lattice constant (+1.0%), with a cutoff of 420 eV. Its points began at r²SCAN+rVV10's, and it had no search of its own for other sites or paths.", "search": "The learned potential PET-MAD-S v1.6.0, corrected to this case's 36 r²SCAN+rVV10 points, proposed the structures. From 14 unlike places it found 2 sites and traced 4 paths between sites, and 2 exchanges with one surface atom, of which DFT followed the lowest if it came within about 0.6 eV of the hops. Every energy here is DFT's, but which sites a saddle joins, and the stability of each point in other directions, rest on that corrected potential.", "left_out": "The energies have no zero-point or thermal part, and no spin–orbit coupling. The cell is neutral, and the surface has no defects but those named."}, "known_errors": ["No measurement on a strained, capped, alloyed or partly covered metal was compared. Against 87 measured barriers on flat faces, mostly of metals, r²SCAN+rVV10's median error is 26% (0.08 eV), more often too high than too low, which misses our mark of 20%. Between cases that share an adatom or a substrate and differ by over 0.1 eV, it has the right order in 169 of 186 pairs, with a mean error of 47% of the mean difference. The measurements have errors too, and those of different laboratories sometimes differ severalfold. On the 67 that all three have, the median errors are 25% in r²SCAN+rVV10, 26% in PBEsol and 19% in RPBE.", "Against 26 measured adsorption energies of metal atoms, nearly all on metals, r²SCAN+rVV10's median error is 26% (0.53 eV; always guessing the measured median gives 15%), and it binds too strongly in 21. That misses our mark of 10%.", "A harder search from other starts, begun on another potential, was made for 24 random cases of this sort. It changed none of 31 barriers by over 0.03 eV, and 2 more had a value in only one of the searches. Rearranged structures are only met by chance, and it met one over 0.1 eV below the usual search's lowest in 1 of those cases. In one its lowest site was 1.6 eV (20%) higher.", "In 15 random cases on flat metals, two more layers with a finer k-mesh and more vacuum changed barriers by a mean of 0.01 eV (2% of their mean size) and at most 0.03 eV, and adsorption energies by a mean of 0.04 eV (1% or less of their mean size) and at most 0.14 eV. In 1 case the larger cell gave no barrier. In one more the two cells' lowest sites were unlike structures, 2.8 eV apart.", "In 11 random cases on flat metals, a wider cell changed barriers by a mean of 0.01 eV (3% of their mean size) and at most 0.07 eV, and adsorption energies by a mean of 0.04 eV (1% of their mean size) and at most 0.11 eV. In one more the two cells' lowest sites were unlike structures, 1.1 eV apart."], "meanings": "An adsorption energy is from the clean slab and the free atom, and is negative where the atom binds. A barrier for hopping is the highest saddle on the lowest route that was found from the adatom's lowest site to a copy of it, less that site's energy. A structure counts as rearranged, and not as a site, if an atom of the slab has left its place, or if the adatom lies over 2 Å below where it would touch the slab from above (by covalent radii). In an exchange the adatom takes a surface atom's place, and that atom becomes the adatom. Its barrier also counts from the lowest site.", "energies_eV": {"barrier for hopping, in the easiest direction": {"r²SCAN+rVV10": 1.736, "PBEsol": 1.767, "RPBE": 1.599}, "barrier for exchange with a surface atom": {"r²SCAN+rVV10": 1.707, "PBEsol": 1.698, "RPBE": 1.623}, "adsorption energy": {"r²SCAN+rVV10": -6.272, "PBEsol": -7.263, "RPBE": -5.842}, "energy after an exchange, from the adatom's lowest site": {"r²SCAN+rVV10": -0.993}}, "agreement_between_methods": ["The barrier for hopping spans 0.168 eV among these 3 methods, or 10% of their mean size.", "The adsorption energy spans 1.421 eV among these 3 methods, or 22% of their mean size.", "Of the easiest hop and exchange, the easiest hop is lower in RPBE, while exchange is lower in r²SCAN+rVV10 and PBEsol.", "They agree on the sign of each energy that more than one of them gives."], "rates_per_second": {"about": "At 25, 100, 250 and 400 °C, for crossing one copy of that saddle from the site that its barrier counts from, by transition-state theory with no tunnelling or recrossing. Every method takes r²SCAN+rVV10's prefactors, which treat the adatom alone, on a held slab, as a quantum harmonic oscillator. The prefactors haven't been checked against measurements, and an error of 0.1 eV in a barrier changes a rate 49-fold at 25 °C and 5.6-fold at 400 °C.", "hopping, in the easiest direction": {"prefactor": "2.4e12, 2.4e12, 2.4e12, 2.4e12 (from vibrations of 2.8, 3.1 and 6.6 THz at the site, and 3.4 and 7.1 THz across the saddle)", "r²SCAN+rVV10": "1.1e-17, 8.5e-12, 4.5e-5, 2.4e-1", "PBEsol": "3.2e-18, 3.2e-12, 2.3e-5, 1.4e-1", "RPBE": "2.2e-15, 6.0e-10, 9.4e-4, 2.5e0", "fastest_over_slowest": "6.9e2, 1.9e2, 42, 18"}, "exchange with a surface atom": {"prefactor": "2.4e12, 2.4e12, 2.4e12, 2.4e12 (assumed to be that for hopping in the easiest direction, so these rates may be tenfold off or more)", "r²SCAN+rVV10": "3.3e-17, 2.1e-11, 8.5e-5, 3.9e-1", "PBEsol": "4.7e-17, 2.8e-11, 1.0e-4, 4.6e-1", "RPBE": "8.7e-16, 2.9e-10, 5.5e-4, 1.7e0", "fastest_over_slowest": "26, 14, 6.4, 4.3"}}, "routes_in_r²SCAN+rVV10": {"barrier for hopping, in the easiest direction": "Routes of this height span the whole plane. On the corrected potential one of them has 2 moves, of 2.2 and 3.2 Å, and advances by (-1.8, 5.1) Å.", "barrier for exchange with a surface atom": "On the corrected potential the Mg atom that is pushed out ends 4.0 Å from where the adatom was."}, "sites_and_saddles_in_r²SCAN+rVV10": {"lowest site": {"place": "0.3 Å from a threefold site", "nearest_neighbours_A": "2 Mo at 2.41, 1 Mo at 2.54", "height_over_the_clean_slab's_outermost_atom_A": 1.13, "most_displaced_atom_of_the_slab": "Mg, by 0.19 Å", "adatom's_Bader_charge_e": -0.92, "adatom's_Hirshfeld_moment_muB": 0.0, "change_in_the_work_function_eV": -0.2, "atoms_around_the_adatom_A": "Ru 0.00 0.00 0.00; Mo 0.51 1.60 -1.73; Mo -1.34 -1.01 -1.73; Mo 1.52 -1.08 -1.72; Mg -2.21 1.56 -0.94; Mg 3.24 1.52 -1.10; Mg -0.36 -3.56 -1.10; Mo -0.41 0.29 -3.85"}, "saddle of the hop": {"energy_over_the_lowest_site_eV": 1.736, "place": "0.5 Å from a short bridge", "nearest_neighbours_A": "1 Mo at 2.16", "height_over_the_clean_slab's_outermost_atom_A": 1.31, "most_displaced_atom_of_the_slab": "Mg, by 0.27 Å", "adatom's_Bader_charge_e": -0.8, "adatom's_Hirshfeld_moment_muB": 0.0, "change_in_the_work_function_eV": -0.16, "adatom's_rough_share_of_the_motion_along_the_path": 0.9, "atoms_around_the_adatom_A": "Ru 0.00 0.00 0.00; Mo 0.38 -0.84 -1.95; Mg -0.60 1.93 -1.49; Mo -2.33 -0.77 -1.85; Mo 2.14 1.75 -1.90; Mg 1.28 -3.31 -1.04; Mo 3.08 -0.81 -1.88; Mo -1.40 -3.31 -2.01"}, "saddle of the exchange": {"energy_over_the_lowest_site_eV": 1.707, "nearest_neighbours_A": "2 Mo at 2.31", "height_over_the_clean_slab's_outermost_atom_A": 1.03, "most_displaced_atom_of_the_slab": "Mg, by 2.09 Å, with its neighbours 1 Ru at 2.79, 2 Mo at 2.82 Å", "adatom's_Bader_charge_e": -0.82, "adatom's_Hirshfeld_moment_muB": 0.49, "cell's_moment_muB": 0.58, "change_in_the_work_function_eV": -0.39, "adatom's_rough_share_of_the_motion_along_the_path": 0.62, "atoms_around_the_adatom_A": "Ru 0.00 0.00 0.00; Mo -1.41 -0.86 -1.62; Mo 0.35 1.61 -1.62; Mg 2.23 -1.58 0.57; Mo -2.47 1.75 -1.60; Mo -0.69 -3.37 -1.61; Mo 2.95 1.78 -1.61; Mo -0.63 0.45 -3.79; Mo 3.69 -0.79 -1.71; Mo 1.98 -3.21 -1.71"}, "end of the exchange": {"energy_over_the_lowest_site_eV": -0.993, "nearest_neighbours_A": "2 Mo at 2.61, 2 Mo at 2.62, 1 Mg at 2.67, 2 Mo at 2.73, 1 Mo at 2.96, 1 Mo at 3.05", "height_over_the_clean_slab's_outermost_atom_A": -0.68, "most_displaced_atom_of_the_slab": "Mg, by 2.09 Å, with its neighbours 1 Ru at 2.67, 2 Mo at 2.83 Å", "place": "in the place of the atom that it pushed out", "adatom's_Bader_charge_e": -1.2, "adatom's_Hirshfeld_moment_muB": 0.0, "change_in_the_work_function_eV": -0.49, "atoms_around_the_adatom_A": "Ru 0.00 0.00 0.00; Mo -2.60 -0.01 0.09; Mo -0.86 2.46 0.09; Mo -0.89 -1.34 -2.08; Mo 0.96 1.28 -2.07; Mg 1.16 -0.81 2.26; Mo 0.93 -2.56 0.04; Mo 2.73 -0.02 0.04; Mo -1.75 1.24 -2.05; Mo 1.84 -1.30 -2.06; Mo -1.77 -2.59 0.08; Mo 1.85 2.53 0.08"}, "other site 1": {"energy_over_the_lowest_site_eV": 0.749, "nearest_neighbours_A": "1 Mo at 2.34, 2 Mo at 2.52, 1 Mg at 2.58", "height_over_the_clean_slab's_outermost_atom_A": 1.09, "most_displaced_atom_of_the_slab": "Mg, by 1.19 Å, with its neighbours 1 Ru at 2.58, 2 Mo at 2.85, 1 Mo at 2.88, 2 Mo at 3.07 Å", "adatom's_Bader_charge_e": -1.04, "adatom's_Hirshfeld_moment_muB": 0.0, "change_in_the_work_function_eV": -0.23, "atoms_around_the_adatom_A": "Ru 0.00 0.00 0.00; Mo 0.91 1.28 -1.73; Mo -1.85 0.59 -1.60; Mo 1.17 -1.55 -1.60; Mg -1.49 -2.10 -0.17; Mo -0.12 -0.18 -3.84; Mo -0.07 3.73 -1.75; Mo 3.54 1.17 -1.75"}}, "clean_surface": {"work_function_eV": {"r²SCAN+rVV10": 4.46, "PBEsol": 4.39, "RPBE": 4.17}}, "free_atom": {"moment_muB": {"r²SCAN+rVV10": 4.0, "PBEsol": 4.0, "RPBE": 4.0}}, "run_times": ["r²SCAN+rVV10 relaxation of a bulk metal in the DFT code (1 atoms): 9 s on 8 vCPUs (AMD EPYC).", "r²SCAN+rVV10 relaxation of a clean slab (64 atoms): 404 s on 16 vCPUs (AMD EPYC).", "search for sites and paths on the learned potential PET-MAD-S v1.6.0 (65 atoms): 319 s on 8 vCPUs (AMD EPYC).", "r²SCAN+rVV10 single points that steer the search in the DFT code, 8 runs (65 atoms): 140 to 629 s each on 16 vCPUs (AMD EPYC, Intel Xeon, Intel Xeon 6975P-C).", "search for sites and paths on the learned potential PET-MAD-S v1.6.0, corrected to the DFT points so far, 4 runs (65 atoms): 251 to 393 s each on 8 vCPUs (AMD EPYC).", "r²SCAN+rVV10 points that settle a minimum, and its search for lower states, in the DFT code, 3 runs (65 atoms): 550 to 3,856 s each on 16 vCPUs (AMD EPYC, Intel Xeon).", "r²SCAN+rVV10 points that settle a saddle, and its search for lower states, in the DFT code, 3 runs (65 atoms): 653 to 2,194 s each on 16 vCPUs (AMD EPYC, Intel Xeon).", "r²SCAN+rVV10 single point of a clean slab, with the search for lower states, in the DFT code (64 atoms): 578 s on 16 vCPUs (AMD EPYC).", "r²SCAN+rVV10 states of a free atom in the DFT code (1 atoms): 40 s on 8 vCPUs (AMD EPYC).", "r²SCAN+rVV10 single points for the adatom's vibrations in the DFT code, 2 runs (65 atoms): 280 to 348 s each on 16 vCPUs (Intel Xeon, Intel Xeon 6975P-C).", "PBEsol relaxation of a bulk metal in the DFT code (1 atoms): 7 s on 8 vCPUs (AMD EPYC).", "PBEsol relaxation of a clean slab, 2 runs (64 atoms): 28 to 465 s each on 16 vCPUs (AMD EPYC, Intel Xeon).", "PBEsol single point of a clean slab, with the search for lower states, in the DFT code (64 atoms): 299 s on 16 vCPUs (AMD EPYC).", "PBEsol states of a free atom in the DFT code (1 atoms): 14 s on 8 vCPUs (AMD EPYC).", "PBEsol points that settle a minimum, and its search for lower states, in the DFT code (65 atoms): 414 s on 16 vCPUs (Intel Xeon).", "PBEsol points that settle a saddle, and its search for lower states, in the DFT code, 2 runs (65 atoms): 588 to 734 s each on 16 vCPUs (Intel Xeon 6975P-C).", "RPBE relaxation of a bulk metal in the DFT code (1 atoms): 7 s on 8 vCPUs (AMD EPYC).", "RPBE relaxation of a clean slab, 2 runs (64 atoms): 32 to 222 s each on 16 vCPUs (AMD EPYC, Intel Xeon).", "RPBE single point of a clean slab, with the search for lower states, in the DFT code (64 atoms): 309 s on 16 vCPUs (AMD EPYC).", "RPBE states of a free atom in the DFT code (1 atoms): 16 s on 8 vCPUs (AMD EPYC).", "RPBE points that settle a minimum, and its search for lower states, in the DFT code (65 atoms): 255 s on 16 vCPUs (AMD EPYC).", "RPBE points that settle a saddle, and its search for lower states, in the DFT code, 2 runs (65 atoms): 390 to 586 s each on 16 vCPUs (AMD EPYC, Intel Xeon)."]}